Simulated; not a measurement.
{"formula": "CsCuS4", "space_group": "P2_12_12_1", "property": "lattice thermal conductivity", "of": {"temperature_K": 600}, "method": {"name": "the phonons' Boltzmann equation with three-phonon, four-phonon and isotope scattering, and wave-like tunnelling between branches, on forces from r²SCAN+rVV10", "program": "The DFT code, phono3py 4.13 and FourPhonon 1.3, with our own scripts for the force constants", "known_error": "In our tests near 300 K, some in PBEsol, crystals that were too anharmonic for this method or had imaginary modes came out at 0.3 to 4 times the measured value."}, "notes": ["An element's sites are numbered in the order in which the structure lists them.", "Wavevectors q are in the reciprocal axes of the conventional cell.", "The remaining notes are on the crystal's structure and ground state.", "r²SCAN+rVV10 puts Cu's and Ag's filled d levels too high, so such a compound's gap is typically 0.6 to 1.1 eV too narrow, and can close."], "caution": "Some of these results are doubtful; see the notes after them.", "structure": {"cell": {"a": 5.208, "b": 8.713, "c": 13.472}, "sites": [["Cs", "4a", 0.1633, 0.0713, 0.3353], ["Cu", "4a", 0.0338, 0.1423, 0.0623], ["S", "4a", 0.0682, 0.568, 0.9239], ["S", "4a", 0.1212, 0.706, 0.5926], ["S", "4a", 0.1506, 0.3597, 0.8486], ["S", "4a", 0.1818, 0.9007, 0.0963]], "relaxed_in": "r²SCAN+rVV10", "starting_structure": "a measured one from the Crystallography Open Database"}, "values": {"conductivity_W_per_m_K": null}, "ground_state": {"method": "r²SCAN+rVV10", "program": "dft", "energy_above_hull_meV_per_atom": 5, "magnetic_order": "none"}, "notes_on_the_results": {"notes": ["The conductivity isn't settled, since in displacements as large as thermal motion's at 600 K the cubic forces are 34.1% of the harmonic ones, and we trust force constants of the lattice at rest only up to 30%. The fitted force constants give no imaginary phonon.", "Its phonons' widths are on average 11.1% of their frequencies, where we trust this perturbation theory only up to 8%. Without four-phonon scattering, whose calculated rates are unsure once they are so high, the mean width would be 5.6%. The solution itself came to 0.49 W/(m K), as a mean over directions. That and the figures below may be far off, and count as no values. In our tests, crystals that were too anharmonic mostly came out at 0.4 to 0.9 times their measured conductivities, but CuI at 4 times. The force constants were fitted to the forces in 70 randomly displaced supercells, with Born charges found by perturbation theory with r²SCAN.", "By direction, the solution came to 0.80 W/(m K) along a, 0.38 along b and 0.30 along c.", "The heat capacity is 1.59 MJ/(m³ K). In displacements as large as classical thermal motion's, the cubic forces are 34% of the harmonic ones. The strongest bonds set that figure, which says little of a loosely held atom. Over all the modes, most of which carry little heat, the phonons' widths are on average 11.1% of their frequencies, and would be 5.6% without four-phonon scattering. Four-phonon collisions make 19% of the scattering of those that carry the heat.", "Half of the heat is carried by phonons below 32 cm⁻¹, and nine tenths below 87, in a spectrum that reaches 484 and whose widest gap runs from 413 to 479. Half is carried by free paths of over 4.2 nm, in modes that hold 1.3% of the heat capacity. Half is carried by phonons that are faster than 1.5 km/s, and half by those that live longer than 3.2 ps. These medians follow whichever modes still carry the heat, so more scattering can raise them. Those figures are of the mean over directions. In the worst one, half of the heat is carried by modes that hold 0.38% of the heat capacity, and the carriers' velocities have a median component that way of 0.99 km/s, and their lifetimes a median of 4.9 ps. In the best, those are 1.6%, 1.3 km/s and 2.1 ps.", "By frequency, in steps of 20 cm⁻¹ from zero, the shares of the heat are 22, 38, 16, 7, 11 and 2%, with 5% above 120. By branch, counted from the lowest at each wavevector, the first 6 carry 19, 16, 9, 11, 6 and 3%, and the other 66 together 36%.", "These are the 8 modes with the largest shares of the heat on this mesh of 231 wavevectors, each with its number of equivalent wavevectors, its frequency, speed and lifetime, and their joint share: branch 4 at q = (1/11, 0, 0), ×2, 27 cm⁻¹, 3.7 km/s, 9.0 ps, 3.7%; branch 3 at q = (0, 1/7, 0), ×2, 16 cm⁻¹, 2.8 km/s, 11 ps, 2.4%; branch 2 at q = (1/11, 1/7, 0), ×4, 17 cm⁻¹, 2.1 km/s, 9.8 ps, 2.3%; branch 1 at q = (1/11, 1/7, 1/3), ×8, 19 cm⁻¹, 1.8 km/s, 5.7 ps, 2.2%; branch 4 at q = (1/11, 1/7, 0), ×4, 30 cm⁻¹, 2.4 km/s, 5.7 ps, 1.8%; branch 4 at q = (0, 0, 1/3), ×2, 24 cm⁻¹, 2.5 km/s, 5.5 ps, 1.7%; branch 1 at q = (1/11, 0, 1/3), ×4, 15 cm⁻¹, 1.7 km/s, 8.6 ps, 1.7%; branch 2 at q = (1/11, 0, 0), ×2, 12 cm⁻¹, 2.0 km/s, 13 ps, 1.6%. The modes nearest Γ also stand for the longer waves that the mesh misses, so their shares, and those of the lowest frequencies, depend on the mesh. The four-phonon rates are sampled at random, so the lifetime and share of a mode that is scattered mostly that way can be far off.", "It would be 16% higher without four-phonon scattering, the same with one isotope of each element, and 1% lower by relaxation times, which treat every collision as resisting the flow. Tunnelling between modes gives 39% of it, or 0.19 W/(m K), which is left out of the shares of the heat above. Our own correction for the longest sound waves, which phono3py's mesh samples poorly, gives 7% of the conductivity. In grains of 100 nm, whose walls scatter every phonon, it is 0.47 W/(m K), or 96% as much. That includes 0.19 W/(m K) of tunnelling, which was calculated again with the walls' scattering added to the modes' widths. Of the heat in those grains, tunnelling aside, half is carried below 34 cm⁻¹ and nine tenths below 93, and the lowest three branches carry 42%. With tunnelling, the conductivity within such a grain is 0.77 W/(m K) along a, 0.36 along b and 0.28 along c. Tunnelling isn't calculated again for the mean values without four-phonon scattering and with one isotope of each element, but is held at 0.19 W/(m K).", "By the fitted force constants, the lowest optical mode at Γ is 22 cm⁻¹, moving the atoms mostly along b, with 40% of its kinetic energy on Cs, 39% on S (11% on S1) and 21% on Cu; and the lowest mode of the waves that double the cell, at q = (0, 0, 1/2), is 14 cm⁻¹, moving the atoms mostly along b, with 42% of its kinetic energy on Cs, 39% on S (10% on S1) and 20% on Cu. Under 40 cm⁻¹ the fit can be off by tens of cm⁻¹, and can hide a weak instability. A mode can be low because its atoms are heavy, so these shares needn't show which atom is held most loosely.", "At 600 K its phonons are strongly damped. Heat then also shifts their frequencies, which is left out, and can change the value by a third or more.", "A separate calculation of its harmonic spectrum, by frozen waves, found no imaginary mode at its own wavevectors."]}, "run_times": {"this_property": ["Drawing of randomly displaced supercells: 2 s on 4 vCPUs (Intel Xeon).", "r²SCAN+rVV10 single point, 74 runs: from 10 s (96 atoms, 2 k-points) to 58 s (120 atoms, 2×2×2 k-mesh) on 16 vCPUs (AMD EPYC), summing to 26 min.", "r²SCAN DFPT permittivity and Born charges with their ground state (24 atoms, 30 k-points, further k-points of its own for the field's response): 71 s on 16 vCPUs (AMD EPYC).", "phono3py and FourPhonon, phonon Boltzmann transport with three-phonon scattering and randomly sampled four-phonon processes, after a fit of force constants to given forces (24 atoms, 231 three-phonon q-points): 6.5 min on 16 vCPUs (AMD EPYC).", "Together these used 9.1 vCPU-hours."]}}